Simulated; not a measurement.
{"formula": "CoGe2", "space_group": "Pnnm", "property": "relaxed structure and formation energy", "method": {"name": "r²SCAN", "program": "dft", "known_error": "On magnetic metals in our tests, it missed measured formation enthalpies by 0.08 eV per atom and volumes by 2% on average. Its competing phases and elements may have used any of our builds. Put on one zero, their energies agreed within 0.13 meV per atom in nine of ten, but about one magnetic run in fifty ended in another state."}, "notes": ["A learned potential took the relaxation's first steps, and DFT finished it. No distortion of lower symmetry was looked for, except any that an order of spins or orbitals brings, so the crystal may be unstable against one.", "The hull is built from a list of measured and predicted phases of these elements, in the same method. Most of those were relaxed by a learned potential and then loosely by DFT, which in a few left the potential's cell as it was.", "In our tests the cohesive energies of 22 transition metals missed by 0.4 eV per atom on average, and a compound carries its elements' errors in proportion.", "The states at the Fermi level are averaged over about 0.1 eV.", "The formation energy is relative to ferromagnetic fcc Co (lower in r²SCAN than its usual form) and diamond Ge.", "r²SCAN puts the magnetic metals Cr, Fe and Co too low in energy beside many of their compounds, so one that has been made can seem unstable, most of all where that element is among its competing phases. In our tests, the formation energies of CoSb, Co₂P, Zr₂Co, HfCo₂, FeGe, FeSi and Cr₃Si lay about 0.1 to 0.2 eV per atom above measured ones, but those of Pt's alloys with Cr or Fe (CrPt₃, FePt, FePt₃ and Fe₃Pt) lay about as far below.", "r²SCAN can give a metal moments that are too large, or that the real one lacks, and can choose the wrong order."], "values": {"formation_energy_eV_per_atom": 0.075, "energy_above_hull_meV_per_atom": 144, "cohesive_energy_eV_per_atom": 4.09, "band_gap_eV": 0.0, "states_at_fermi_level_per_eV_per_atom": 0.24, "unenhanced_sommerfeld_coefficient_mJ_per_K2_per_mol_of_atoms": 0.56, "density_g_per_cm3": 7.33, "volume_Å3_per_atom": 15.43, "magnetic_order": "ferromagnetic", "kind_of_order_is_decided_in_this_method": true, "net_moment_μB_per_formula_unit": 0.96, "dimensions_of_bonding": 3, "is_polar": false, "nearest_neighbours_Å": {"Co–Ge": 2.37}, "neighbours": {"Co": "6 Ge (4 at 2.37 and 2 at 2.39 Å) [octahedron, angles 77 to 103°]", "Ge": "3 Co (2 at 2.37 and 1 at 2.39 Å) and 1 Ge at 2.62 Å"}, "shortest_distances_of_other_pairs_Å": {"Co–Co": 2.95}, "lowest_mixture_of_other_formulas": [{"formula": "CoGe", "space_group": "Pnma", "share_of_atoms": 0.667, "formation_energy_eV_per_atom": -0.104, "structure_is_by_analogy": true}, {"formula": "Ge", "share_of_atoms": 0.333}], "energy_above_that_mixture_meV_per_atom": 144}, "measured": ["Measured on CoGe2 (phase not stated): band gap 0 eV (metallic, no gap).", "Measured on CoGe2 (face-centered orthorhombic): density 7.5 g/cm³."], "structure": {"cell": {"a": 5.366, "b": 5.843, "c": 2.952}, "sites": [["Co", "2a", 0, 0, 0], ["Ge", "4g", 0.3894, 0.1997, 0]], "relaxed_in": "r²SCAN", "before_relaxation": {"source": "a calculated one from the Alexandria database", "space_group": "Pnnm", "cell": {"a": 5.689, "b": 5.83, "c": 2.784}, "sites": [["Co", "2a", 0, 0, 0], ["Ge", "4g", 0.3746, 0.19, 0]]}}, "notes_on_the_results": {"notes": ["Another structure of this formula, one from the Materials Project in space group Cmce, lies 84 meV per atom below the crystal. That structure has a formation energy of −0.010 eV per atom and 14.1 Å³ per atom, and is listed with 12 atoms in its primitive cell. On its own mesh of k-points, that structure's gap is zero in r²SCAN. The Materials Project or the COD lists a sample in that space group."]}, "run_times": {"relaxation_and_ground_state": ["The learned potential PET-OMat, first guess at the structure, which DFT may not use (6 atoms): 8 s on 4 vCPUs (Intel Xeon).", "r²SCAN single point, 17 runs: from 5 s (6 atoms, 360 k-points, light settings) to 46 s (6 atoms, 980 k-points, spin-polarised) on 4 vCPUs, summing to 4.5 min.", "r²SCAN single point, 7 runs (spin-polarised): from 5 s (12 atoms, 180 k-points, light settings) to 26 s (24 atoms, 100 k-points, light settings) on 16 vCPUs (Intel Xeon), summing to 1.9 min.", "r²SCAN relaxation, 7 runs: from 11 s (12 atoms, 256 k-points, 5 steps) to 65 s (12 atoms, 240 k-points, spin-polarised, 10 steps) on 16 vCPUs (Intel Xeon), summing to 3.4 min.", "r²SCAN relaxation, 2 runs (6 atoms): 9 s (440 k-points, 5 steps) and 22 s (400 k-points, 7 steps) on 4 vCPUs.", "r²SCAN single point with band energies (6 atoms, 1,008 k-points, bands at 390 k-points, spin-polarised): 19 s on 16 vCPUs (Intel Xeon).", "Together these used 1.9 vCPU-hours."]}}